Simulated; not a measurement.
{"formula": "Ni5Pd2Pt2", "space_group": "C2/m", "property": "magnetic ground state among collinear orders", "method": {"name": "r²SCAN", "program": "dft", "known_error": "On metals of V to Ni other than oxides and halides in our tests, it told rightly whether a magnet has a net moment or is an antiferromagnet in 82 of 96, made strong magnets' net moments 14% too large on average, and gave moments to 13 of 22 that have no magnetic order. Its competing phases and elements may have used any of our builds. Put on one zero, their energies agreed within 0.13 meV per atom in nine of ten, but about one magnetic run in fifty ended in another state."}, "notes": ["The moments are spins alone, and a site's is that within a sphere whose radius is about 0.4 of its atom's shortest bond.", "A label such as Ni1 counts that element's sites, in the structure's order.", "The values with spin–orbit coupling rest on a further run, with no atom moved and the spins started along c. All the others leave it out.", "Moments that are too large can reverse the polarisation's sign, as they do in iron.", "In our tests r²SCAN made most magnetic metals' net moments too large, a few by over half. A weak moment can be several times too large, and even a large one may not be real."], "caution": "Some of these results are doubtful; see the notes after them.", "structure": {"cell": {"a": 11.029, "b": 3.752, "c": 5.85, "beta": 108.56}, "sites": [["Ni", "2a", 0, 0, 0], ["Ni", "4i", 0.2187, 0, 0.3163], ["Ni", "4i", 0.3332, 0, 0.0049], ["Pd", "4i", 0.1204, 0, 0.6779], ["Pt", "4i", 0.4374, 0, 0.6784]], "relaxed_in": "r²SCAN", "starting_structure": "a calculated one from the Alexandria database"}, "values": {"magnetic_order": "ferromagnetic", "kind_of_order_is_decided_in_this_method": true, "net_moment_μB_per_formula_unit": 5.65, "magnetisation_T": 0.57, "site_moments_μB": {"Ni1": 0.93, "Ni2": 0.95, "Ni3": 0.99, "Pd": 0.29, "Pt": 0.35}, "spin_polarisation_at_fermi_level_percent": -76, "with_spin_orbit": {"sizes_of_spin_moments_μB": {"Ni": 0.96, "Pd": 0.29, "Pt": 0.35}, "net_spin_moment_μB_per_formula_unit": 5.67}, "without_it_on_the_same_k_points": {"sizes_of_spin_moments_μB": {"Ni": 0.97, "Pd": 0.3, "Pt": 0.35}, "net_spin_moment_μB_per_formula_unit": 5.75}, "list_of_orders": [{"order": "parallel spins", "energy_meV_per_magnetic_atom": 0}, {"order": "spins opposed in none of the Ni2–Ni3 pairs at 2.53 Å, none of the Ni1–Ni2 pairs at 2.53 Å, none of the Ni2–Ni3 pairs at 2.59 Å and all of the Ni2–Pt pairs at 2.66 Å (0.2 μB on Pt)", "energy_meV_per_magnetic_atom": 40}, {"order": "spins opposed in none of the Ni2–Ni3 pairs at 2.53 Å, half of the Ni1–Ni2 pairs at 2.53 Å and 1/4 of the Ni2–Ni3 pairs at 2.59 Å (0.1 μB on Pt)", "energy_meV_per_magnetic_atom": 66}]}, "ground_state": {"method": "r²SCAN", "program": "dft", "energy_above_hull_meV_per_atom": 31}, "notes_on_the_results": {"notes": ["By their coarse meshes of k-points, the list's energies can be several meV off.", "The polarisation is averaged over about 0.1 eV, and is negative since it favours the minority spin.", "This is the lowest state found from 36 collinear starts. The list's distances and energies, per Ni, are from rougher runs with fewer k-points, on the structure relaxed from parallel spins. With the two compared states relaxed and with the full k-points, the best other state lies 36 meV per Ni higher. The list leaves out further states, from +69 up."]}}